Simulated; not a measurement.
{"material": "amorphous Zr₀.₈Hf₀.₂O₂ on monolayer MoTe₂", "family": "amorphous insulators on monolayer channels", "design": {"channel": "MoTe2", "host": "Zr", "guest": "Hf", "share": 0.2, "nitrogen": 0}, "what": "one cell of amorphous Zr₀.₈Hf₀.₂O₂", "formula": "Hf7Zr28O70", "method": "Quenched from the melt with the learned potential PET-MAD, which also gave the vibrations, and relaxed with its cell in r²SCAN (our DFT code). The gap with vibrations is from one snapshot, so its difference from the gap at rest is noisy. A gap is at Γ. It passes over one filled level for every 20 anions, and up to as many empty ones that are spread over fewer than ten atoms. The optical permittivity is from r²SCAN in VASP.", "check_against_measurements": {"summary": "This method failed its check, against 20 barriers for holes by photoemission on MoS₂ and WS₂ of one or more layers. A change of insulator was 1.31 eV off (root mean square), where 0.5 was allowed and predicting no change gives 1.28. The values were 1.0 eV off, and the worst, one each of TiO₂ and ZnO, 2.5 eV. Three changes of channel on silica were 0.95 eV off, against 0.57. Six conduction edges by internal photoemission were from 0.4 eV too low to 1.4 eV too high. These figures are from before hydrogen was tethered to the anions in the melt. The channel's gap, which the barrier for electrons subtracts, is unchecked, as are the density, the permittivity and the bonds.", "properties": {}}, "caveats": ["By our own rule, a cell is partly crystallised if its cations' strongest Bragg peak is over half a perfect crystal's. Glassy ones have 0.15 to 0.4 of it, and some lie between.", "The hybrid's gaps of these glasses can miss those of real films by about 2 eV either way. Silica's is 9.9 eV against a measured 8.9 (Afanas'ev and Stesmans, 2000)."], "quench_ps": 14.1, "partly_crystallised": false, "density_g_cm3": 6.132, "optical_permittivity_zz": 4.495, "gap_ev": {"r2scan": 4.113, "hse06": 5.192, "dielectric_dependent_pbe0": 5.697, "dielectric_dependent_pbe0_with_vibrations": 5.321}, "cations": {"Hf": {"anions_around": 6.429, "median_bond_angstrom": 2.117}, "Zr": {"anions_around": 6.786, "median_bond_angstrom": 2.146}}, "largest_force_left_ev_angstrom": 0.096, "structure_from_learned_potential": {"lattice_angstrom": [[11.088, 0.0, 0.0], [0.0, 11.088, 0.0], [0.0, 0.0, 11.088]], "sites_fractional": [["O", 0.2147, 0.7391, 0.1677], ["O", 0.6947, 0.5481, 0.0502], ["O", 0.7958, 0.3985, 0.2431], ["O", 0.7025, 0.2014, 0.2774], ["O", 0.3037, 0.2664, 0.0997], ["O", 0.57, 0.9006, 0.4607], ["O", 0.4911, 0.4741, 0.9319], ["Zr", 0.6291, 0.9812, 0.6278], ["Zr", 0.9695, 0.4672, 0.2034], ["O", 0.0557, 0.6937, 0.435], ["Zr", 0.7186, 0.7935, 0.4014], ["O", 0.9438, 0.2035, 0.4337], ["O", 0.7241, 0.1163, 0.4898], ["Zr", 0.1105, 0.3208, 0.4088], ["Zr", 0.3002, 0.5761, 0.2603], ["O", 0.6391, 0.1372, 0.7421], ["Zr", 0.6688, 0.423, 0.9093], ["O", 0.428, 0.7999, 0.1145], ["O", 0.8946, 0.0721, 0.2349], ["O", 0.952, 0.4411, 0.4009], ["Zr", 0.8149, 0.2192, 0.1275], ["Zr", 0.327, 0.8839, 0.237], ["Zr", 0.7983, 0.2197, 0.7043], ["O", 0.7471, 0.0679, 0.0463], ["O", 0.9206, 0.3625, 0.0556], ["O", 0.4714, 0.0892, 0.6008], ["Zr", 0.1909, 0.3475, 0.6985], ["O", 0.4611, 0.5418, 0.5828], ["O", 0.1847, 0.799, 0.9279], ["O", 0.8097, 0.291, 0.8645], ["Hf", 0.3212, 0.1258, 0.4902], ["O", 0.5274, 0.8404, 0.6836], ["O", 0.6252, 0.605, 0.7654], ["O", 0.3654, 0.2989, 0.5739], ["Zr", 0.8877, 0.028, 0.4267], ["O", 0.0171, 0.9588, 0.5474], ["Hf", 0.4659, 0.231, 0.7262], ["O", 0.9299, 0.7587, 0.8535], ["O", 0.6852, 0.933, 0.2754], ["Hf", 0.4474, 0.3972, 0.4381], ["O", 0.0438, 0.1195, 0.0357], ["O", 0.21, 0.1674, 0.3404], ["O", 0.0168, 0.2654, 0.7393], ["Zr", 0.9997, 0.5672, 0.5531], ["Zr", 0.8141, 0.9254, 0.1475], ["Zr", 0.0485, 0.7466, 0.2555], ["Hf", 0.0986, 0.0924, 0.6826], ["O", 0.2941, 0.741, 0.6021], ["O", 0.2513, 0.1735, 0.7505], ["O", 0.657, 0.2895, 0.046], ["Zr", 0.1603, 0.8327, 0.5215], ["O", 0.3563, 0.3904, 0.7725], ["Zr", 0.6748, 0.5238, 0.6058], ["Zr", 0.1736, 0.1706, 0.1606], ["O", 0.9844, 0.8589, 0.0967], ["O", 0.0558, 0.9661, 0.8093], ["O", 0.2346, 0.9934, 0.583], ["O", 0.9101, 0.6395, 0.1668], ["O", 0.2292, 0.9916, 0.1131], ["O", 0.8302, 0.6107, 0.574], ["O", 0.6944, 0.6681, 0.2745], ["O", 0.3882, 0.9993, 0.3685], ["Zr", 0.5616, 0.1185, 0.0124], ["Hf", 0.0946, 0.9524, 0.9907], ["O", 0.8247, 0.5163, 0.8647], ["O", 0.3677, 0.7267, 0.3598], ["O", 0.6219, 0.6745, 0.503], ["O", 0.7989, 0.3636, 0.5911], ["O", 0.6369, 0.4268, 0.4324], ["O", 0.5963, 0.3727, 0.7275], ["Hf", 0.0967, 0.6654, 0.8248], ["Zr", 0.9747, 0.3959, 0.8798], ["O", 0.7938, 0.8942, 0.5427], ["O", 0.1144, 0.5618, 0.2573], ["O", 0.4532, 0.2252, 0.909], ["O", 0.3123, 0.5351, 0.0822], ["O", 0.2689, 0.5945, 0.8418], ["O", 0.1594, 0.879, 0.3408], ["Zr", 0.5668, 0.0741, 0.3371], ["O", 0.8913, 0.8503, 0.3227], ["O", 0.5002, 0.0692, 0.1685], ["Zr", 0.7891, 0.3084, 0.4128], ["O", 0.0476, 0.7429, 0.6571], ["Zr", 0.8517, 0.6533, 0.9884], ["O", 0.0442, 0.5105, 0.7346], ["O", 0.16, 0.3663, 0.8981], ["O", 0.0265, 0.5715, 0.9673], ["O", 0.4716, 0.2256, 0.387], ["O", 0.0661, 0.3105, 0.2265], ["Zr", 0.6476, 0.5137, 0.2229], ["Zr", 0.9097, 0.8799, 0.7065], ["Zr", 0.6055, 0.8184, 0.8702], ["Zr", 0.3221, 0.7049, 0.0024], ["O", 0.5364, 0.9694, 0.9177], ["Hf", 0.4424, 0.5588, 0.773], ["O", 0.4747, 0.4985, 0.2733], ["O", 0.4572, 0.7145, 0.8805], ["O", 0.1403, 0.4436, 0.5459], ["O", 0.7382, 0.8977, 0.7666], ["O", 0.8945, 0.0717, 0.6836], ["Zr", 0.3283, 0.3804, 0.9663], ["O", 0.1538, 0.2145, 0.5514], ["Zr", 0.4572, 0.7515, 0.5293], ["O", 0.7378, 0.8027, 0.0118], ["O", 0.2802, 0.4232, 0.3639]]}, "structure_after_r2scan": {"lattice_angstrom": [[10.922, 0.269, -0.07], [0.269, 10.874, -0.449], [-0.07, -0.449, 11.251]], "sites_fractional": [["O", 0.1905, 0.7452, 0.1818], ["O", 0.6921, 0.5586, 0.0608], ["O", 0.7993, 0.3581, 0.2414], ["O", 0.7399, 0.1294, 0.2349], ["O", 0.3531, 0.2821, 0.0771], ["O", 0.5749, 0.8921, 0.4562], ["O", 0.4866, 0.5192, 0.9167], ["Zr", 0.6551, 0.9924, 0.6145], ["Zr", 0.9744, 0.4524, 0.2208], ["O", 0.0428, 0.694, 0.4423], ["Zr", 0.7216, 0.7898, 0.3863], ["O", 0.9425, 0.1734, 0.4054], ["O", 0.7262, 0.075, 0.4538], ["Zr", 0.0968, 0.2852, 0.4116], ["Zr", 0.2987, 0.5823, 0.2683], ["O", 0.6459, 0.1508, 0.7309], ["Zr", 0.6509, 0.4301, 0.9194], ["O", 0.4079, 0.7918, 0.1655], ["O", 0.9229, 0.0736, 0.0784], ["O", 0.9613, 0.4366, 0.4012], ["Zr", 0.8041, 0.2265, 0.0859], ["Zr", 0.2862, 0.8899, 0.2727], ["Zr", 0.806, 0.2314, 0.7138], ["O", 0.6943, 0.0808, 0.0198], ["O", 0.9428, 0.3558, 0.0594], ["O", 0.4922, 0.1012, 0.5808], ["Zr", 0.1862, 0.347, 0.696], ["O", 0.4694, 0.5303, 0.5665], ["O", 0.1668, 0.8097, 0.9488], ["O", 0.8027, 0.2825, 0.8938], ["Hf", 0.3194, 0.1104, 0.5138], ["O", 0.5228, 0.8818, 0.6784], ["O", 0.587, 0.6543, 0.7295], ["O", 0.3713, 0.2941, 0.5514], ["Zr", 0.922, 0.0007, 0.4595], ["O", 0.0385, 0.9447, 0.5948], ["Hf", 0.4795, 0.2505, 0.7096], ["O", 0.9193, 0.7561, 0.8531], ["O", 0.6586, 0.8982, 0.2428], ["Hf", 0.454, 0.3967, 0.4294], ["O", 0.1596, 0.1282, 0.9977], ["O", 0.2406, 0.1706, 0.3536], ["O", 0.0133, 0.2464, 0.7543], ["Zr", 0.0024, 0.5593, 0.5527], ["Zr", 0.7856, 0.9497, 0.125], ["Zr", 0.0257, 0.7443, 0.2546], ["Hf", 0.1286, 0.0779, 0.713], ["O", 0.3189, 0.7136, 0.6453], ["O", 0.2872, 0.1763, 0.733], ["O", 0.631, 0.3271, 0.0727], ["Zr", 0.1749, 0.8033, 0.5375], ["O", 0.3542, 0.4119, 0.7509], ["Zr", 0.6759, 0.519, 0.598], ["Zr", 0.2367, 0.1793, 0.1578], ["O", 0.9477, 0.8374, 0.0953], ["O", 0.0307, 0.9814, 0.8258], ["O", 0.259, 0.966, 0.6022], ["O", 0.9097, 0.6224, 0.1663], ["O", 0.1906, 0.9914, 0.1597], ["O", 0.8376, 0.5925, 0.6085], ["O", 0.7313, 0.6299, 0.2966], ["O", 0.3928, 0.9955, 0.3812], ["Zr", 0.5162, 0.151, 0.0238], ["Hf", 0.0727, 0.9745, 0.0108], ["O", 0.8112, 0.5146, 0.8698], ["O", 0.3231, 0.7404, 0.4074], ["O", 0.6345, 0.6756, 0.5005], ["O", 0.7941, 0.329, 0.572], ["O", 0.6525, 0.4318, 0.4237], ["O", 0.6165, 0.3893, 0.7253], ["Hf", 0.0901, 0.665, 0.8379], ["Zr", 0.9769, 0.3987, 0.8932], ["O", 0.8136, 0.8607, 0.541], ["O", 0.1137, 0.5598, 0.2573], ["O", 0.4845, 0.2751, 0.8904], ["O", 0.3176, 0.5473, 0.0897], ["O", 0.2624, 0.5952, 0.8709], ["O", 0.122, 0.8972, 0.3774], ["Zr", 0.5619, 0.046, 0.3253], ["O", 0.88, 0.877, 0.3189], ["O", 0.451, 0.089, 0.1769], ["Zr", 0.753, 0.2593, 0.3946], ["O", 0.0642, 0.7267, 0.6672], ["Zr", 0.8409, 0.6652, 0.999], ["O", 0.0502, 0.4986, 0.736], ["O", 0.1683, 0.3674, 0.8904], ["O", 0.0186, 0.5741, 0.9661], ["O", 0.556, 0.2345, 0.3746], ["O", 0.0966, 0.2978, 0.2268], ["Zr", 0.6514, 0.4913, 0.221], ["Zr", 0.9079, 0.8709, 0.7174], ["Zr", 0.5801, 0.8525, 0.8551], ["Zr", 0.3191, 0.7214, 0.0202], ["O", 0.4881, 0.004, 0.916], ["Hf", 0.4174, 0.5946, 0.7562], ["O", 0.4817, 0.5152, 0.2835], ["O", 0.4328, 0.754, 0.8874], ["O", 0.1419, 0.4215, 0.5417], ["O", 0.7349, 0.91, 0.7664], ["O", 0.8559, 0.0643, 0.6461], ["Zr", 0.3363, 0.4102, 0.9504], ["O", 0.1375, 0.185, 0.5647], ["Zr", 0.4758, 0.7536, 0.5487], ["O", 0.7133, 0.8168, 0.9966], ["O", 0.2908, 0.4295, 0.3557]]}, "run_times": ["r²SCAN and HSE06 on the channel in our DFT code, 2 runs (3 to 12 atoms): 17 to 235 s each on 16 vCPUs (AMD EPYC, Intel Xeon).", "melt, quench and vibrations of the glass with PET-MAD, 6 runs (105 atoms): 776 to 2,480 s each on 4 vCPUs (AMD EPYC, Intel Xeon).", "r²SCAN relaxation of the glass in our DFT code, 6 runs (105 atoms): 126 to 591 s each on 16 vCPUs (AMD EPYC, Intel Xeon).", "levels of the glass in our DFT code, once with HSE06 and twice with dielectric-dependent PBE0, 6 runs (105 atoms): 230 to 538 s each on 16 vCPUs (AMD EPYC, Intel Xeon).", "melt and quench of the film with PET-MAD, 16 runs (147 atoms): 1,835 to 2,828 s each on 4 vCPUs (AMD EPYC).", "relaxation of the sheet on the film with PET-MAD and D3, 16 runs (183 atoms): 427 to 853 s each on 4 vCPUs (AMD EPYC).", "r²SCAN+rVV10 relaxation of the stack in our DFT code, 16 runs (183 atoms): 110 to 487 s each on 16 vCPUs (AMD EPYC, Intel Xeon)."]}